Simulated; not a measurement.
{"subject": "a clean grain boundary", "material": "Ga2O3 (β phase)", "boundary": "(-311) twin boundary", "method": "Plane-wave PAW DFT in our DFT code, at 0 K, without vibrations or spin–orbit coupling. The cell is a periodic bicrystal of 140 atoms, with two equivalent boundaries about 17 Å apart. r²SCAN relaxed its atoms (to 0.01 eV/Å, from a shaken start in place of the program's test for saddles) and its third vector, with the other two held at r²SCAN's bulk lattice. The boundary's energy is the bicrystal's excess over the perfect crystal, on the same k-points in the plane. The work of separation is the energy to part one boundary into two faces in the same repeat, so it has no plastic work and no larger reconstruction. The faces are as the cut leaves them, and may keep part of the boundary. They may also be rough, or rebuild within that repeat as they relax. r²SCAN relaxed the faces on a coarser mesh, and their energy is on the bicrystal's. The values in HSE06 and PBEsol are single points on r²SCAN's structures, scaled evenly to each method's own bulk volume. The bicrystal's mesh has 10 k-points (7 in HSE06), a Gaussian smearing of 0.01 eV is extrapolated to none, and the smooth cutoff's middle is 540 eV in r²SCAN, 510 eV in HSE06 and 510 eV in PBEsol. The search for lower electronic states was on for these energies.", "search": "Potentials only proposed the structures. 1,723 trials, many with annealing, varied the grains' slide and the boundary's number of atoms, in one coincidence cell alone, at the crystal's own composition. Most ran on the learned potential NEP89, and the learned potential PET-MAD ranked the best. The first two searches, which were independent, ended on the same energy. r²SCAN relaxed 4 candidates, and this is the lowest that ended soundly, or the simplest within 0.003 J/m² plus 0.7% of it. The cut is the weakest that the potential found in 191 trials. It tried flat and wavy cuts, and others from annealing which side each atom goes to, on a fitted count of broken bonds.", "lab_check": "Too few measurements could be compared to pass or fail our energies of oxides' boundaries. The mean error of r²SCAN was 0.83 J/m² for 2 loosely measured polycrystals, MgO and Al₂O₃ (45% of their size). Two or three ordered boundaries stood for each.", "our_tests": "These are of samples from all our crystals. Of 62 boundaries searched again, about three times as long and from other seeds, 4 fell by 3 to 5% in energy and no other by over 1%. In 30, grains 1.7 times as thick changed the energy by 1.3% on average (at most 6.5%), and the excess volume by 0.03 Å (10% of its mean). Relaxing 13 again, with no symmetry and the program's own tolerances and test for saddles, left 12 within 0.5%, while one grain of the other transformed. On six, VASP's r²SCAN was within 3% of our DFT code's in the work of separation, and in the energy within 4%, or 0.003 J/m² for a twin of 0.02.", "doubts": ["Its work of separation is an upper bound, as a larger repeat or a further search may find a weaker cut."], "geometry": {"relation": "The upper grain is the lower one turned by 180° about the boundary's normal.", "disorientation_deg": 79, "lower_grain's_directions": {"x": "[01-1]"}, "r²SCAN_lattice_constants_A": [12.257, 3.04, 5.809], "r²SCAN_beta_deg": 103.8, "space_group": "C2/m", "in_series": ["twins by 180° about the boundary's normal"]}, "boundary_energy_J_m2": {"r²SCAN": 1.022, "HSE06": 0.985, "PBEsol": 0.951}, "work_of_separation_J_m2": {"r²SCAN": 2.44, "HSE06": 2.1, "PBEsol": 2.19}, "agreement": "The methods agree on the sign of the boundary's energy, and span 7% of r²SCAN's value. The methods agree on the sign of the work of separation, and span 14% of r²SCAN's value.", "r²SCAN_plain_faces": {"about": "r²SCAN relaxed the perfect crystal's slab, 14 Å thick or more and in its smallest repeat, at the flat cut on this plane that the potential found weakest. Where the grains' planes differ, it's the mean of their two slabs. Those faces may be polar, and then lie far above the reconstructed ones that a real crystal would have. The work to those faces is the work of that cleaving less the boundary's energy.", "work_of_cleaving_the_perfect_crystal_J_m2": 3.58, "work_of_separation_to_those_faces_J_m2": 2.56}, "r²SCAN_form": {"about": "A bond joins unlike atoms within 2.6 Å, so any between like atoms go uncounted. An atom is disturbed if its nearest shells, of twelve or more atoms, lie, as a root mean square, over a tenth of the shortest bond from their places in either grain. A hole's radius is the distance from its middle to the nearest nucleus. Counts are for one boundary.", "excess_volume_A3_per_A2": 0.24, "repeat_in_coincidence_cells": 1, "repeat's_area_A2": 44.8, "the_boundary's_plane_is": "no mirror or glide plane", "disturbed_atoms_per_nm2": 64.7, "net_bonds_missing_per_nm2": 6.7, "bonds_cut_in_separation_per_nm2": 20.1, "shortest_distances_A": {"bicrystal": {"Ga–Ga": 2.93, "Ga–O": 1.82, "O–O": 2.49}, "bulk": {"Ga–Ga": 3.04, "Ga–O": 1.83, "O–O": 2.62}}, "roomiest_hole's_radius_A": {"bicrystal": 2.15, "bulk": 1.92}}, "r²SCAN_sites": {"about": "The 12 most disturbed of the boundary's unlike sites, and then the bulk's. The bulk's charges and moments are each element's mean.", "columns": ["element", "height_over_the_boundary_A", "in_each_repeat", "bonds", "shortest_bond_A", "mean_bond_A", "voronoi_volume_A3", "bader_charge_e"], "rows": [["O", 0.41, 1, 3, 1.86, 1.89, 11.2, -1.32], ["Ga", -0.05, 1, 5, 1.83, 1.98, 9.5, 1.97], ["O", 1.29, 1, 3, 1.82, 1.93, 11.7, -1.32], ["O", 0.47, 1, 3, 1.82, 1.89, 12.2, -1.32], ["O", -0.82, 1, 3, 1.83, 1.88, 11.2, -1.31], ["Ga", -0.44, 1, 4, 1.82, 1.85, 9.7, 1.96], ["O", 0.5, 1, 3, 1.86, 1.91, 12.1, -1.31], ["Ga", 0.21, 1, 5, 1.88, 1.95, 9.6, 2.0], ["Ga", -0.64, 1, 5, 1.86, 1.95, 9.6, 1.99], ["O", -0.9, 1, 3, 1.83, 1.9, 12.2, -1.32], ["O", -1.65, 1, 4, 1.84, 2.08, 11.5, -1.32], ["O", -1.02, 1, 3, 1.88, 1.93, 11.9, -1.31], ["Ga", "bulk", null, 4, 1.83, 1.84, 9.9, 1.99], ["Ga", "bulk", null, 6, 1.94, 2.0, 8.1, 1.99], ["O", "bulk", null, 3, 1.83, 1.91, 12.2, -1.33], ["O", "bulk", null, 4, 1.87, 2.01, 10.8, -1.33], ["O", "bulk", null, 3, 1.84, 1.87, 11.5, -1.33]]}, "band_edges_eV": {"about": "The bicrystal's levels are of its sampled k-points alone, which can miss their extremes by tenths of an eV, and a level within about 0.05 eV of an edge can't be told from it. The grains' edges are the perfect crystal's, aligned by the potentials at the atoms in their middles, and where the grains differ, the edge nearer to midgap is taken, and their offset alone narrows the cell's gap. A level beyond its edge, or a gap wider than the crystal's, comes from that sampling or the thin grains, and means only that no level was found in the gap there.", "r²SCAN": {"gap": 2.62, "the_perfect_crystal's_gap": 3.03, "highest_filled_level_over_the_valence_edge": 0.25, "lowest_empty_level_over_the_conduction_edge": -0.06, "upper_grain's_edges_over_the_lower's": 0.09}, "HSE06": {"gap": 3.74, "the_perfect_crystal's_gap": 4.19, "highest_filled_level_over_the_valence_edge": 0.29, "lowest_empty_level_over_the_conduction_edge": -0.06, "upper_grain's_edges_over_the_lower's": 0.09}, "PBEsol": {"gap": 1.88, "the_perfect_crystal's_gap": 2.23, "highest_filled_level_over_the_valence_edge": 0.22, "lowest_empty_level_over_the_conduction_edge": -0.05, "upper_grain's_edges_over_the_lower's": 0.08}}, "r²SCAN_other_forms": [{"repeat_in_coincidence_cells": 1, "boundary_energy_J_m2": 1.311, "excess_volume_A3_per_A2": 0.54}, {"repeat_in_coincidence_cells": 1, "boundary_energy_J_m2": 1.334, "excess_volume_A3_per_A2": 0.56}], "r²SCAN_structure": {"about": "The relaxed bicrystal, in Cartesian Å. One boundary lies at z = 16.66, and the other at about 0.", "cell": [[6.556, 0.0, 0.0], [3.147, 6.835, 0.0], [0.131, 0.196, 33.317]], "atoms": ["Ga 3.72 3.32 0.01", "Ga 3.02 6.48 0.21", "O 2.06 2.65 0.39", "O 6.82 4.83 0.47", "O 4.89 6.72 0.59", "O 6.44 1.47 1.22", "O 4.48 3.63 1.68", "Ga 1.77 1.43 1.84", "O 2.62 5.63 1.87", "Ga 7.60 4.69 2.13", "Ga 5.08 2.01 2.32", "O 3.58 0.95 2.48", "Ga 4.28 5.20 2.72", "O 1.63 3.10 2.91", "O 6.20 5.11 3.32", "O 1.29 0.21 3.48", "O 5.77 2.28 4.01", "Ga 3.24 0.06 4.18", "O 3.88 4.39 4.39", "Ga 2.42 3.27 4.54", "Ga 6.46 0.71 4.65", "O 8.17 6.42 4.84", "Ga 5.67 3.94 5.01", "O 3.10 1.69 5.20", "O 7.60 3.76 5.69", "O 5.85 5.74 5.87", "O 0.64 0.96 6.31", "Ga 7.79 5.56 6.56", "O 5.29 3.06 6.69", "Ga 3.85 1.94 6.87", "Ga 4.45 6.23 7.00", "O 3.01 5.11 7.22", "Ga 7.06 2.61 7.33", "O 4.52 0.37 7.56", "O 2.45 2.43 8.00", "O 7.25 4.41 8.23", "O 5.18 6.47 8.68", "Ga 2.64 4.22 8.90", "O 6.70 1.72 9.01", "Ga 5.25 0.61 9.23", "Ga 5.85 4.90 9.36", "O 4.42 3.77 9.54", "Ga 1.91 1.28 9.68", "O 9.07 5.88 9.92", "O 3.85 1.09 10.36", "O 2.11 3.08 10.54", "O 6.60 5.14 11.03", "Ga 4.03 2.90 11.23", "O 1.54 0.42 11.40", "Ga 3.24 6.13 11.58", "Ga 7.28 3.56 11.69", "O 5.82 2.45 11.84", "Ga 6.46 6.78 12.05", "O 3.94 4.56 12.22", "O 8.41 6.63 12.76", "O 3.50 1.73 12.91", "O 8.07 3.74 13.32", "Ga 5.43 1.63 13.51", "O 6.12 5.89 13.75", "Ga 4.62 4.82 13.91", "Ga 2.10 2.15 14.10", "O 7.09 1.20 14.37", "Ga 7.94 5.41 14.40", "O 5.23 3.21 14.55", "O 3.26 5.36 15.01", "O 4.81 0.12 15.64", "O 2.88 2.00 15.76", "O 7.64 4.18 15.84", "Ga 6.68 0.35 16.02", "Ga 5.98 3.51 16.22", "Ga 2.73 3.62 16.61", "Ga 3.42 0.40 16.87", "O 4.45 4.15 17.07", "O 6.18 1.94 17.13", "O 4.70 6.91 17.16", "O 6.61 5.52 17.94", "O 1.98 3.30 18.30", "Ga 4.74 5.45 18.48", "O 3.82 1.31 18.49", "Ga 5.42 2.21 18.79", "Ga 7.97 4.91 18.99", "O 2.92 5.95 19.13", "Ga 2.20 1.75 19.38", "O 4.86 3.81 19.58", "O 6.84 1.82 19.97", "O 5.19 6.74 20.14", "O 7.28 4.65 20.68", "Ga 3.26 6.87 20.83", "O 2.60 2.56 21.04", "Ga 4.07 3.66 21.20", "Ga 6.58 6.23 21.30", "O 4.88 0.51 21.48", "Ga 7.37 3.00 21.67", "O 3.39 5.24 21.86", "O 5.45 3.17 22.36", "O 0.64 1.19 22.53", "O 5.86 5.97 22.97", "Ga 5.26 1.37 23.21", "O 7.76 3.87 23.36", "Ga 2.64 5.00 23.53", "Ga 2.04 0.70 23.66", "O 3.48 1.82 23.87", "Ga 5.98 4.32 24.00", "O 8.53 6.57 24.21", "O 4.04 4.51 24.66", "O 5.79 2.52 24.89", "O 1.31 0.46 25.33", "Ga 3.85 2.71 25.55", "O 6.35 5.21 25.68", "Ga 7.79 6.33 25.89", "Ga 7.19 2.04 26.02", "O 2.07 3.16 26.19", "Ga 4.58 5.66 26.34", "O 3.98 1.06 26.58", "O 9.20 5.84 27.02", "O 4.39 3.86 27.19", "O 6.45 1.79 27.68", "Ga 2.47 4.03 27.88", "O 4.95 6.52 28.07", "Ga 3.25 0.80 28.25", "Ga 5.77 3.37 28.34", "O 7.23 4.47 28.50", "Ga 9.72 7.00 28.72", "O 2.55 2.38 28.87", "O 4.64 0.29 29.41", "O 3.00 5.21 29.58", "O 4.97 3.22 29.97", "Ga 7.63 5.28 30.17", "O 6.91 1.08 30.42", "Ga 1.87 2.12 30.56", "Ga 4.42 4.82 30.76", "O 6.01 5.72 31.06", "Ga 5.10 1.58 31.07", "O 7.86 3.73 31.25", "O 3.22 1.51 31.60", "O 8.28 6.95 32.39", "O 3.66 5.09 32.42", "O 5.39 2.88 32.48", "Ga 6.41 6.63 32.68", "Ga 7.10 3.41 32.94"]}, "run_times": ["search for the boundary's low forms, on the learned potential NEP89 (in LAMMPS) and the learned potential PET-MAD, 2 runs: 1,387 to 1,472 s each on 16 vCPUs (AMD EPYC).", "r²SCAN relaxation of the bulk, in our DFT code (10 atoms): 30 s on 16 vCPUs (AMD EPYC).", "r²SCAN relaxation of one form of the boundary, with single points of it and of the perfect crystal, in our DFT code, 4 runs (130 to 140 atoms): 117 to 358 s each on 16 vCPUs (AMD EPYC, Intel Xeon).", "r²SCAN single points of the bicrystal and the perfect crystal, in our DFT code (140 atoms): 346 s on 16 vCPUs (Intel Xeon).", "search for the weakest cut, on the learned potential PET-MAD (140 atoms): 190 s on 16 vCPUs (AMD EPYC).", "r²SCAN relaxation and single point of the cleaved cell, in our DFT code, 2 runs (140 atoms): 570 to 578 s each on 16 vCPUs (Intel Xeon).", "search for the weakest cut, by annealing on broken bonds and then on the learned potential PET-MAD (140 atoms): 439 s on 16 vCPUs (AMD EPYC).", "r²SCAN relaxation and single point of the cleaved cell, in our DFT code, 2 runs (60 to 140 atoms): 13 to 26 s each on one H100.", "HSE06 relaxation of the bulk, in our DFT code (10 atoms): 154 s on 16 vCPUs (AMD EPYC).", "HSE06 single points of the bicrystal and the perfect crystal, in our DFT code (140 atoms): 66 s on one H100.", "HSE06 single point of the cleaved cell, in our DFT code (140 atoms): 60 s on one H100.", "PBEsol relaxation of the bulk, in our DFT code (10 atoms): 39 s on 16 vCPUs (AMD EPYC).", "PBEsol single points of the bicrystal and the perfect crystal, in our DFT code (140 atoms): 19 s on one H100.", "PBEsol single point of the cleaved cell, in our DFT code (140 atoms): 12 s on one H100.", "r²SCAN single points of the bicrystal and the perfect crystal, in our DFT code, 2 runs (140 atoms): 15 s each on one H100.", "search for the perfect crystal's weakest flat cut, on the learned potential PET-MAD (60 atoms): 82 s on 8 vCPUs (AMD EPYC)."]}